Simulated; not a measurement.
{"formula": "La5Ga", "space_group": "C2/m", "property": "Bader charges", "method": {"name": "r²SCAN, with Bader's analysis of the density", "program": "our DFT code", "known_error": "In our tests on over 100 crystals, our DFT code's and VASP's mean charges of an element differed by 0.01 e in the median, and by about 0.3 e at most, in perchlorates, where our DFT code's match a calculation with all the electrons."}, "notes": ["Sites are numbered by element in the order of the structure's list, and are given only where an element's atoms differ by 0.05 e or more.", "A Bader charge is not an oxidation state: in a salt it's usually smaller, and in an alloy it also counts how the atoms share the space.", "Our own script averages the atoms' charges, and gives any maximum of the density on a bond between two like atoms of a non-metal or metalloid to those atoms.", "Electrons between the atoms, as in an electride, count as an atom's unless the density has a maximum there."], "caution": "The crystal's structure or ground state is in some doubt; see the notes after the results.", "structure": {"cell": {"a": 12.78, "b": 3.91, "c": 8.962, "beta": 112.44}, "sites": [["La", "2a", 0, 0, 0], ["La", "4i", 0.3394, 0, 0.2103], ["La", "4i", 0.3602, 0, 0.6385], ["Ga", "2c", 0, 0, 0.5]], "relaxed_in": "r²SCAN", "starting_structure": "a calculated one from the Alexandria database"}, "values": {"mean_charges_e": {"La": 0.31, "Ga": -1.57}, "charges_of_unlike_sites_e": {"La1": 0.06, "La2": 0.46, "La3": 0.29}, "mean_basin_volumes_Å3": {"La": 34.9, "Ga": 32.4}}, "ground_state": {"method": "r²SCAN", "program": "our DFT code", "energy_above_hull_meV_per_atom": 58, "magnetic_order": "ferromagnetic", "kind_of_order_is_decided_in_this_method": false}, "notes_on_the_results": {"notes": ["The remaining notes are on the crystal's structure and ground state.", "Another structure of this formula, one from Alexandria in space group Cm, lies 8 meV per atom below the crystal.", "The magnetic order is undecided, since the lowest states are too close to rank with confidence. DFT often gives a metal weak moments that the real one lacks, so this one's may not be real."]}, "run_times": {"this_property": ["Our DFT code, r²SCAN single point with Bader charges, 2 runs (6 atoms, 540 k-points, spin-polarised): 61 to 68 s each on 16 vCPUs (AMD EPYC)."]}}